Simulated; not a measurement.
{"formula": "Ti3MnPt12", "space_group": "P4/mmm", "property": "relaxed structure and formation energy", "method": {"name": "r²SCAN", "program": "our DFT code", "known_error": "On magnetic metals in our tests, it missed measured formation enthalpies by 0.08 eV per atom and volumes by 2% on average. Its competing phases and elements may have used any of our builds. Put on one zero, their energies agreed within 0.13 meV per atom in nine of ten, but about one magnetic run in fifty ended in another state."}, "notes": ["A learned potential took the relaxation's first steps, and DFT finished it. No distortion of lower symmetry was looked for, except any that an order of spins or orbitals brings, so the crystal may be unstable against one.", "The values with spin–orbit coupling rest on a further run, with no atom moved and the spins started along c. All the others leave it out. In our tests on six compounds, our DFT code and VASP differed by 0.01 eV per atom on average in the coupling's effect on the formation energy.", "The hull is built from a list of measured and predicted phases of these elements, in the same method. Most of those were relaxed by a learned potential and then loosely by DFT, which in a few left the potential's cell as it was.", "In our tests the cohesive energies of 22 transition metals missed by 0.4 eV per atom on average, and a compound carries its elements' errors in proportion.", "The states at the Fermi level are averaged over about 0.1 eV.", "A label such as Ti1 counts that element's sites, in the structure's order.", "The formation energy is relative to ω-Ti (lower in r²SCAN than its usual form), antiferromagnetic δ-Mn (lower in r²SCAN than its usual form) and fcc Pt.", "Our list of phases has no other structure of this formula, so none was compared.", "r²SCAN can give a metal moments that are too large, or that the real one lacks, and can choose the wrong order."], "values": {"formation_energy_eV_per_atom": -0.844, "energy_above_hull_meV_per_atom": 0, "cohesive_energy_eV_per_atom": 6.18, "band_gap_eV": 0.0, "states_at_fermi_level_per_eV_per_atom": 0.49, "unenhanced_sommerfeld_coefficient_mJ_per_K2_per_mol_of_atoms": 1.15, "density_g_per_cm3": 17.51, "volume_Å3_per_atom": 15.05, "magnetic_order": "antiferromagnetic", "kind_of_order_is_decided_in_this_method": true, "net_moment_μB_per_formula_unit": 0.0, "formation_energy_with_spin_orbit_eV_per_atom": -0.822, "band_gap_with_spin_orbit_eV": 0.0, "states_at_fermi_level_with_spin_orbit_per_eV_per_atom": 0.51, "dimensions_of_bonding": 3, "is_polar": false, "nearest_neighbours_Å": {"Ti–Pt": 2.69, "Pt–Pt": 2.76, "Mn–Pt": 2.77}, "neighbours": {"Ti1 and Ti2": "12 Pt at 2.69 to 2.83 Å [cuboctahedron]", "Mn": "12 Pt (4 at 2.77 and 8 at 2.80 Å) [cuboctahedron]", "Pt1, Pt3 and Pt4": "8 Pt at 2.76 to 2.77 Å and 4 Ti at 2.76 to 2.83 Å [cuboctahedron]", "Pt2": "4 Mn at 2.77 Å and 8 Pt at 2.80 Å [cuboctahedron]", "Pt5": "2 Ti at 2.69 Å, 8 Pt (2 at 2.76, 4 at 2.77 and 2 at 2.80 Å) and 2 Mn at 2.80 Å [cuboctahedron]"}, "shortest_distances_of_other_pairs_Å": {"Ti–Mn": 3.84, "Ti–Ti": 3.92, "Mn–Mn": 3.92}, "lowest_mixture_of_other_formulas": [{"formula": "Ti2MnPt9", "space_group": "P4/mmm", "share_of_atoms": 0.75, "formation_energy_eV_per_atom": -0.813, "structure_is_from": "Alexandria"}, {"formula": "TiPt3", "space_group": "P6_3/mmc", "share_of_atoms": 0.25, "formation_energy_eV_per_atom": -0.919, "structure_is_from": "the Materials Project"}], "energy_above_that_mixture_meV_per_atom": -4}, "structure": {"cell": {"a": 3.921, "c": 15.659}, "sites": [["Ti", "1a", 0, 0, 0], ["Ti", "2g", 0, 0, 0.2547], ["Mn", "1b", 0, 0, 0.5], ["Pt", "1c", 0.5, 0.5, 0], ["Pt", "1d", 0.5, 0.5, 0.5], ["Pt", "2h", 0.5, 0.5, 0.2482], ["Pt", "4i", 0, 0.5, 0.1241], ["Pt", "4i", 0, 0.5, 0.372]], "relaxed_in": "r²SCAN", "before_relaxation": {"source": "a calculated one from the Alexandria database", "space_group": "P4/mmm", "cell": {"a": 3.943, "c": 15.788}, "sites": [["Ti", "1a", 0, 0, 0], ["Ti", "2g", 0, 0, 0.2548], ["Mn", "1b", 0, 0, 0.5], ["Pt", "1c", 0.5, 0.5, 0], ["Pt", "1d", 0.5, 0.5, 0.5], ["Pt", "2h", 0.5, 0.5, 0.2486], ["Pt", "4i", 0, 0.5, 0.1242], ["Pt", "4i", 0, 0.5, 0.3725]]}}, "notes_on_the_results": {"notes": ["The relaxed crystal is itself among the listed phases, one from Alexandria."]}, "run_times": {"relaxation_and_ground_state": ["The learned potential PET-OMat, first guess at the structure, which DFT may not use (16 atoms): 18 s on 4 vCPUs (Intel Xeon).", "Our DFT code, r²SCAN single point, 3 runs (16 atoms, spin-polarised): from 11 s (32 k-points) to 39 s (200 k-points, light settings) on 4 vCPUs, summing to 88 s.", "Our DFT code, r²SCAN single point, 9 runs (spin-polarised): from 13 s (16 atoms, 256 k-points, light settings) to 4.2 min (64 atoms, 64 k-points, light settings) on 16 vCPUs, summing to 9.1 min.", "Our DFT code, r²SCAN relaxation (16 atoms, 196 k-points, spin-polarised, 5 steps): 17 s on 16 vCPUs (AMD EPYC).", "Our DFT code, r²SCAN single point with band energies (32 atoms, 432 k-points, bands at 112 k-points, spin-polarised): 2.0 min on 16 vCPUs (AMD EPYC).", "Our DFT code, r²SCAN single point with density of states (32 atoms, 42 k-points, 336-point k-mesh for the density of states, spin-polarised): 50 s on 16 vCPUs (AMD EPYC).", "Our DFT code, r²SCAN+SOC single point with density of states (32 atoms, 42 k-points, 336-point k-mesh for the density of states): 5.2 min on 16 vCPUs (Intel Xeon).", "Together these used 4.8 vCPU-hours."]}}